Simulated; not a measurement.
{"formula": "C15H13F", "space_group": "Cc", "property": "point defect", "of": {"defect": "S on F's site"}, "method": {"name": "r²SCAN+rVV10 supercell at one k-point, searched from several starting structures in PBEsol, relaxed in VASP, given its energies by single points in our DFT code, corrected for its size, and set against HSE06's band edges", "program": "VASP 6.6.1 for the supercells' structures, with our DFT code for their energies, our DFT code for the band edges and the permittivity, our DFT code for the search for higher spins, and pydefect 0.10.1 for the correction", "known_error": "Twenty-four acceptors' levels were 0.26 eV from measured ones on average, and mostly too deep; formation energies were 0.5 eV off for Schottky and Frenkel pairs, nearly all in halides, and a like calculation of neutral oxygen vacancies was 0.8 eV off. All those tests but the oxygen vacancies' had VASP's energies for the supercells, and not our DFT code's. For those energies the cells weren't relaxed again in our DFT code, which would usually change the energies only slightly. A capture's relaxation and emission peak are more sensitive to that."}, "notes": ["Charges from +1 to −1 were calculated, in a supercell of 116 atoms whose images lie 9.4 Å apart. There, at one mean-value k-point, away from Γ, VASP relaxed nine defect structures with PBEsol, and then, with r²SCAN+rVV10, the best at each charge that the defect held. A relaxation stops, often at its first step in the second functional, once it is predicted to gain under 4 meV more in the first or 8 meV in the second, and that gain is counted. One that runs out of steps may have up to 50 meV left. The size correction (after Kumagai and Oba) uses a static permittivity of 2.8 to 3.3 by axis.", "The remaining notes are on the crystal's structure and ground state.", "In a crystal of molecules, the gap in r²SCAN+rVV10 was typically 35 to 45% narrower than by G₀W₀ in our tests."], "caution": "Some of these results are doubtful; see the notes after them.", "structure": {"cell": {"a": 7.68, "b": 17.236, "c": 8.01, "beta": 92.86}, "sites": [["C", "4a", 0, 0.0322, 0], ["C", "4a", 0.0069, 0.2703, 0.5576], ["C", "4a", 0.0523, 0.0901, 0.1128], ["C", "4a", 0.1819, 0.2661, 0.5575], ["C", "4a", 0.2371, 0.1378, 0.7001], ["C", "4a", 0.2416, 0.3942, 0.4235], ["C", "4a", 0.2718, 0.1904, 0.5732], ["C", "4a", 0.291, 0.3361, 0.5386], ["C", "4a", 0.3241, 0.0671, 0.7116], ["C", "4a", 0.3456, 0.4591, 0.4036], ["C", "4a", 0.3718, 0.291, 0.0524], ["C", "4a", 0.3987, 0.1708, 0.4608], ["C", "4a", 0.4499, 0.3443, 0.6307], ["C", "4a", 0.4456, 0.0472, 0.596], ["C", "4a", 0.4832, 0.0997, 0.4706], ["H", "4a", 0.0118, 0.5084, 0.1038], ["H", "4a", 0.0791, 0.4145, 0.8805], ["H", "4a", 0.0804, 0.0188, 0.4859], ["H", "4a", 0.1743, 0.0848, 0.1859], ["H", "4a", 0.1223, 0.3877, 0.3472], ["H", "4a", 0.1433, 0.1525, 0.792], ["H", "4a", 0.2793, 0.2795, 0.9469], ["H", "4a", 0.2969, 0.2904, 0.1651], ["H", "4a", 0.2977, 0.028, 0.813], ["H", "4a", 0.3077, 0.5024, 0.3105], ["H", "4a", 0.4306, 0.212, 0.3648], ["H", "4a", 0.4273, 0.3485, 0.0385], ["H", "4a", 0.4933, 0.2989, 0.717], ["F", "4a", 0.4316, 0.1583, 0.058]], "relaxed_in": "r²SCAN+rVV10", "starting_structure": "a measured one from the Crystallography Open Database"}, "values": {"host_band_gap_eV": 4.23, "stable_charges": null, "transition_levels": [{"charges": "+1/0", "above_valence_band_eV": null, "below_conduction_band_eV": null}, {"charges": "0/-1", "above_valence_band_eV": 2.38, "below_conduction_band_eV": 1.85}], "formation_energy_with_fermi_level_at_valence_band_top_eV": {"+1": null, "0": 0.6, "-1": 2.98}, "formation_energy_with_fermi_level_in_mid_gap_eV": 0.6, "growth_for_these_energies": {"chemical_potentials_from_elements_at_0_K_eV": {"S": 0.0, "F": -3.04}, "in_equilibrium_with": ["the phases into which the crystal would decompose, in its place", "elemental C", "elemental S", "solid CH₄ from the Materials Project", "solid HF from our own calculations"]}, "unpaired_electrons": {"+1": null, "0": 1, "-1": 0}, "capture_of_a_carrier": {"charge_before": -1, "captures": "hole", "zero_phonon_line_eV": 2.38, "relaxation_energy_eV": 0.14, "mean_phonon_energy_meV": 96, "huang_rhys_factor": null, "classical_barrier_to_nonradiative_capture_eV": null, "emission_peak_if_radiative_eV": 2.24, "emission_width_at_300_K_eV": 0.28}}, "ground_state": {"method": "r²SCAN+rVV10", "program": "our DFT code", "energy_above_hull_meV_per_atom": 170, "magnetic_order": "none"}, "notes_on_the_results": {"notes": ["Aligned by the mean electrostatic potential, HSE06's valence-band top lies 0.38 eV below r²SCAN+rVV10's, and its conduction-band bottom 0.39 eV above r²SCAN+rVV10's, whose gap is 3.45 eV with the supercell's settings. Unless it is said below, a deep level stays put while those edges move, so its depth changes by that edge's shift.", "The formation energies and levels are from single points in our DFT code with r²SCAN+rVV10, at the same k-point, on the structures that VASP relaxed: the perfect cell's and the defect's at charges of +1, 0 and −1. The elements' energies are our DFT code's too, as the chemical potentials are. The structures, the spins, the orbitals that decide which states count and the relaxation that follows a capture are VASP's. So are r²SCAN's own gap and band edges above.", "At a charge of −1, it has 1 C at 1.71 Å, where F had 1 C at 1.36 Å, and lies 0.3 Å off the site. At a charge of 0, with one unpaired electron and 49% of the atoms' spin on one S and one C, it has 1 C at 1.67 Å, where F had 1 C at 1.36 Å, and one H atom has moved 0.9 Å off its site. At a charge of +1, it has 1 C at 1.64 Å, where F had 1 C at 1.36 Å, and one H atom has moved 0.8 Å away from the defect's site.", "By these energies the crystal can't form from F₂ and H₂ at 1000 K and 1 bar (−1.09 eV for F and −0.71 eV for H), so, of the growths that its competing phases allow, the one that needs the least of those gases is taken, whether or not it is the best. These energies put the crystal 170 meV per atom above its competing phases of other formulas, so it is taken as level with them, which narrows the chemical potentials' range or fixes them.", "Where a closed shell's last filled and first empty orbitals lay close in energy and were at least partly localised, our DFT code relaxed it in r²SCAN+rVV10 both without spin and as a triplet. For the charge of +1, where they lay 0.22 eV apart, the triplet lies 0.48 eV higher than the closed shell once the spread carriers have moved with the band edges (0.10 eV higher before). So the spin at +1 is unsure in r²SCAN+rVV10. No state with opposed spins and no net moment was sought.", "At a charge of −1 the defect can capture a hole from the valence-band top, which frees 2.38 eV. The atoms then move, by 2.6 amu^½ Å in mass-weighted distance, and give 0.14 eV to phonons, so the emission peaks at 2.24 eV. Of that relaxation, 0.03 eV is the correction for the cell's size, mostly for the ions' polarisation beyond it. The motion and its forces are only those within the cell. By the forces that set off that motion, the phonons' mean energy is 96 meV. That makes the band 0.27 eV wide at half its height in the cold, and 0.28 eV at 300 K. The classical barrier to capture and the Huang–Rhys factor are too sensitive to the small forces that were left on the initial structure to be given. Any error in HSE06's gap passes into these energies. Stiff modes rule the phonons' mean energy, and far softer ones the atoms' motion, so a Huang–Rhys factor made from that energy couldn't be trusted. In our tests in GaN, this method's emission peaks were 0.15 to 0.9 eV too low.", "At a charge of +1 at least one starting structure didn't settle, or rearranged the whole cell, and is left out.", "This method gives each carrier all of its band edge's move from r²SCAN to HSE06, or none of it, though a carrier may really take a part. Carriers that several atoms near the defect share are given none, which may leave the calculated state too low at a charge of +1. So the energy at a charge of +1 turns on that, and isn't settled. That leaves the list of stable charges and the level (+1/0) unsettled.", "These numbers aren't settled, and are only for information. The charges that came out stable are +1, 0 and −1. With the Fermi level at the valence-band top, the formation energy came out at 0.40 eV at a charge of +1. Counted from the valence-band top, the runs put the level (+1/0) at 0.20 eV.", "With the Fermi level less than 1.25 eV below the conduction-band bottom its energy is below zero, so it would form until it had pushed the Fermi level back. No growth is in equilibrium with so unstable a crystal. Its own atoms' chemical potentials are on average 0.17 eV higher than those that are used, and one element's may be many times that, which would shift the formation energies, but not the levels. The supercell's shape and volume were held, and the strain around this S reaches its images, so the formation energies may be too high or too low.", "Only the nearest neighbours are listed, so longer bonds may be left out. HSE06 often makes so wide a gap too narrow, by a few tenths of an eV or, in the widest, by over 2 eV, so levels may lie further from one edge or both than is given, and one just inside the true gap may be missed. The edges' error also passes into the formation energies of charged states, and of those with a shallow or localised carrier.", "The remaining notes are on the crystal's structure and ground state.", "Its volume ends 6% smaller than in the measured structure from which it began. The calculation leaves out thermal and zero-point expansion."]}, "run_times": {"this_property": ["Our DFT code, r²SCAN single point, 2 runs (58 atoms): 8 s (3×3×3 k-mesh) and 33 s (90 k-points) on 16 vCPUs.", "Our DFT code, r²SCAN single point with band energies, 3 runs (58 atoms): from 10 s (36 k-points, bands at 4 k-points) to 32 s (3×3×3 k-mesh, bands at 65 k-points) on 16 vCPUs (AMD EPYC), summing to 56 s.", "Our DFT code, HSE06 single point with band energies (58 atoms, 12 k-points, bands at 2 k-points): 2.3 min on 16 vCPUs (AMD EPYC).", "Our DFT code, r²SCAN DFPT Γ-point phonons, permittivity and Born charges with their ground state (58 atoms, 3×3×3 k-mesh, further k-points of its own for the field's response): 3.0 min on 16 vCPUs (AMD EPYC).", "pydefect, finite-size charge corrections, 11 runs: 2 to 3 s each on 4 vCPUs, summing to 24 s.", "Our DFT code, r²SCAN+rVV10 relaxation of a supercell's atoms, to compare its spins, 2 runs (116 atoms, 1 k-point): 87 s (4 steps) and 5.2 min (spin-polarised, 8 steps) on 4 vCPUs (Intel Xeon).", "Our DFT code, r²SCAN+rVV10 single point, 4 runs (116 atoms, 1 k-point): from 10 s to 41 s (spin-polarised) on 4 vCPUs (Intel Xeon), summing to 95 s.", "Our DFT code, r²SCAN+rVV10 single point with band energies (58 atoms, 36 k-points, bands at 4 k-points): 54 s on 4 vCPUs (Intel Xeon).", "Its runs, timed or not, include those on the perfect crystal, and any on an element, but not those behind its hull of competing phases."]}}